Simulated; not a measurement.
{"formula": "Na2MnSnCl6", "space_group": "R3", "property": "refractive index and optical absorption", "method": {"name": "r²SCAN+U+rVV10 by independent particles, moved to HSE06's gap, without excitons, local fields, phonons or spin–orbit coupling", "program": "dft", "known_error": "We have no test on magnets, and in our tests on 54 other crystals with direct gaps over 1.2 eV, it missed the refractive index measured below the gap by 3% on average."}, "notes": ["In a magnet one shift for all transitions is crude, and those within an ion's own shell, which colour many such crystals, are missing.", "Spin–orbit coupling, which is left out, narrows the band gap by an estimated 0.11 eV, and may move the onsets by as much.", "The onsets share the error of HSE06's gap. We have no test on such salts of divalent manganese, and in our tests on ten ionic halides without moments, to which it gave 4 to 6 eV, HSE06 was 1.1 to 2.6 eV narrower than the measured band gap.", "The remaining notes are on the crystal's structure and ground state.", "In our tests on five chlorides and bromides, the gap in r²SCAN with a U was up to 1.5 eV too narrow.", "With spin–orbit coupling a gap in r²SCAN+U+rVV10 is usually too narrow, so it needn't be nearer the real one than the gap without.", "r²SCAN+U+rVV10 can choose the wrong magnetic order, or give one to a crystal that really has none."], "caution": "Some of these results are doubtful; see the notes after them.", "structure": {"cell": {"a": 6.839, "c": 18.466}, "sites": [["Na", "3a", 0, 0, 0], ["Na", "3a", 0, 0, 0.4922], ["Mn", "3a", 0, 0, 0.6921], ["Sn", "3a", 0, 0, 0.1969], ["Cl", "9b", 0.0062, 0.363, 0.4278], ["Cl", "9b", 0.041, 0.6682, 0.2688]], "relaxed_in": "r²SCAN+U+rVV10 (U = 1.7 eV on Mn)", "starting_structure": "a calculated one from the Alexandria database"}, "values": {"refractive_index_at_long_wavelengths": 1.87, "electronic_permittivity": 3.51, "refractive_index_at_589_nm": 1.93, "birefringence_at_long_wavelengths": 0.003, "birefringence_at_589_nm": 0.001, "abbe_number": 20, "onset_of_direct_absorption_at_1_per_μm_eV": 4.33, "onset_above_band_gap_eV": 0.11, "onset_of_direct_absorption_at_10_per_μm_eV": 4.4, "direct_absorption_at_589_nm_per_μm": 0, "efficiency_of_an_ideal_solar_cell_0.5_μm_thick_by_direct_absorption_percent": 0.0}, "ground_state": {"method": "r²SCAN+U+rVV10", "program": "dft", "energy_above_hull_meV_per_atom": 39, "magnetic_order": "antiferromagnetic"}, "notes_on_the_results": {"notes": ["Every transition is moved up by 0.60 eV, which makes the least direct gap 4.33 eV, as in HSE06. The band gap in HSE06 is 4.23 eV, and without phonons nothing is absorbed between the two.", "The transition across r²SCAN+U+rVV10's least direct gap is weak: its Kane energy 2|p|²/m is 0.02 eV, as a mean over polarisations (0.02 across c and 0.00 along c). The first transition at that point whose mean Kane energy is 1 eV or more lies 0.36 eV higher. But absorption is strong just above that gap, so the transition across the least direct gap doesn't describe the edge.", "The polarisations' onsets lie close together: their spread, from where one reaches 1 per μm to where all do, is 0.01 eV.", "Up to 11 eV, the mean ε₂, smoothed by 0.1 eV, has peaks of 4.9 at 4.8 eV and 4.2 at 6.7 eV.", "The order of its spins splits polarisations that the given structure makes alike, so the spread of the onsets is unsure, and the birefringence may owe something to that order."]}, "run_times": {"this_property": ["HSE06 single point with band energies (20 atoms, 12 k-points, bands at 9 k-points, spin-polarised): 3.4 min on 16 vCPUs (Intel Xeon).", "r²SCAN+U+rVV10 single point with independent-particle optics (20 atoms, 100 k-points, 190 bands, k·p interpolation between the k-points, spin-polarised): 5.7 min on 16 vCPUs (Intel Xeon).", "r²SCAN+U+rVV10 single point with independent-particle optics (20 atoms, 100 k-points, 1 k-point for the optics, 56 empty bands, spin-polarised): 2.9 min on 16 vCPUs (Intel Xeon).", "Together these used 3.2 vCPU-hours."]}}